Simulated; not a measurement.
{"formula": "Li5BSe4", "space_group": "Pmmn", "property": "spin–orbit splittings at the band edges", "method": {"name": "r²SCAN with spin–orbit coupling", "program": "dft", "known_error": "In our tests on 11 semiconductors with no atom heavier than tellurium, r²SCAN's split-off energies were typically 5% under the measured ones (in Carrier and Wei, arXiv:cond-mat/0403409), while its gaps are usually too narrow, and its spin splittings have had only one test against measurement (Sakano et al., arXiv:1205.3005)."}, "notes": ["The bands, and so the gap, were made self-consistent with spin–orbit coupling, with no atom moved.", "The crystal has an inversion, which with time reversal keeps every level twofold, so no band's spins are split.", "Coordinates of k are in the reciprocal axes of the conventional cell.", "The remaining notes are on the crystal's structure and ground state.", "The gap in r²SCAN is typically 20 to 30% too narrow, by our tests."], "values": {"r²SCAN_gap_without_the_coupling_eV": 3.11, "r²SCAN_gap_with_the_coupling_eV": 3.03, "valence_top_at": "Γ", "conduction_bottom_at": "near k = (0, 0, 0.17)", "valence_spin_splitting_meV": 0, "valence_spin_splitting_coefficient_α_eV_Å": 0, "conduction_spin_splitting_meV": 0, "conduction_spin_splitting_coefficient_α_eV_Å": 0}, "structure": {"origin_choice": 2, "cell": {"a": 7.83, "b": 8.119, "c": 5.981}, "sites": [["Li", "2a", 0.25, 0.25, 0.1718], ["Li", "8g", 0.0124, 0.5439, 0.2565], ["B", "2b", 0.25, 0.75, 0.7702], ["Se", "4e", 0.25, -0.0359, 0.9684], ["Se", "4f", -0.0243, 0.25, 0.4198]], "relaxed_in": "r²SCAN", "starting_structure": "a guess, made by putting other elements into a known structure and scaling its cell"}, "ground_state": {"method": "r²SCAN", "program": "dft", "energy_above_hull_meV_per_atom": 58, "magnetic_order": "none"}, "notes_on_the_results": {"notes": ["Without the coupling, neither edge is a threefold level that lies clear of the other bands, so no split-off energy is given."]}, "run_times": {"this_property": ["r²SCAN+SOC single point with band energies (20 atoms, 24 k-points, with a search for the band edges over many further k-points): 11 s on 16 vCPUs (AMD EPYC)."]}}